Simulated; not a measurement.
{"formula": "Ca2PtGe2", "space_group": "P4/mbm", "property": "optical response and colour of a metal", "method": {"name": "r²SCAN", "program": "dft", "known_error": "In our tests on 21 metals, its reflectance near 633 nm missed the measured one by 4 percentage points in the median, but by 19 to 28 in copper, TiN and AuAl₂, and in an earlier test by 38 in VN."}, "notes": ["The spectrum is that of independent particles, without local fields or spin–orbit coupling. The free electrons' damping isn't calculated, but taken as 0.1 eV. The transitions between bands are smeared by 0.1 eV, and their lifetimes, which would smooth peaks and dips, are left out.", "A reflectance is a flat surface's at normal incidence, and the colour is that of its mirror reflection in daylight. They and ε are means over polarisations. The film is free-standing and has that mean ε, and the sunlight is AM1.5G. The sphere is far smaller than the wavelength, and a value for a range is a mean over photon energy. The dip is the lowest clear local minimum from 390 to 750 nm, and its place is only rough.", "The lowest plasmon is taken as the first energy at which ε₁ rises through zero with an ε₂ under 2, or under 5 if that zero is sharp. The strongest peak of energy loss can lie far higher. Over 8 eV ε₁ often grazes zero, so the plasmon can be many eV wide, and another zero could have counted. Its energy hasn't been tested against measurement."], "caution": "The crystal's structure or ground state is in some doubt; see the notes after the results.", "values": {"unscreened_plasma_energy_of_free_electrons_eV": 3.22, "least_unscreened_plasma_energy_over_polarisations_eV": 2.03, "polarisation_of_plasmon_and_onset": "across c", "lowest_plasmon_eV": 14.66, "interband_onset_eV": null, "reflectance_percent": {"450 nm": 44, "550 nm": 43, "633 nm": 41, "650 nm": 42}, "permittivity_at_633_nm": {"ε1": 5.9, "ε2": 12}, "dip_in_reflectance": {"wavelength_nm": 620, "reflectance_percent": 41}, "interband_ε2": {"0.5 eV": 3.6, "0.75 eV": 8.2, "1 eV": 9.8, "1.25 eV": 12, "1.5 eV": 22, "2 eV": 12, "3 eV": 21, "5 eV": 7.2}, "colour_CIELAB": {"L*": 72, "a*": -3, "b*": -2, "C*": 4}, "sunlight_absorbed_by_an_opaque_piece_percent": 55, "daylight_through_a_10_nm_film_percent": 30, "width_of_hyperbolic_range_eV": 0.0, "absorption_of_a_small_sphere_in_water_um2_per_um3": {"400 to 700 nm": 11, "700 to 1350 nm": 4.0}, "mean_interband_ε2_from_800_to_2500_nm": 11}, "structure": {"cell": {"a": 6.707, "c": 4.628}, "sites": [["Ca", "4g", 0.1714, 0.6714, 0], ["Pt", "2b", 0, 0, 0.5], ["Ge", "4h", 0.3635, 0.8635, 0.5]], "relaxed_in": "r²SCAN", "starting_structure": "a calculated one from the Alexandria database"}, "ground_state": {"method": "r²SCAN", "program": "dft", "energy_above_hull_meV_per_atom": 63, "magnetic_order": "none"}, "notes_on_the_results": {"notes": ["The free electrons' plasma energy is 3.22 eV (3.7 across c and 2.0 along c). The plasmon is given for light polarised across c, where the crystal conducts best. That polarisation's ε₁ first rises through zero at 0.67 eV, but with an ε₂ of 13 that is too damped to count as a plasmon. The lowest zero that is sharp, or has little loss, is the plasmon at 14.66 eV.", "Up to 8 eV, the mean ε₂ of the transitions between bands has local peaks of 22 at 1.5 eV, 18 at 2.5 eV and 22 at 3.0 eV. For light polarised across c, the ε₂ of the transitions between bands is already over 1 at 0.3 eV, the lowest energy that is looked at, so no onset is given. A clear window, in which it stays under 1 just above the plasmon, is looked for only where the plasmon lies under 5 eV.", "At 633 nm, by axis, ε is 4.1 + 16i across c and 9.4 + 4.8i along c. Depending on the polarisation, it reflects 47% across c and 29% along c, a contrast of 17 points by the unrounded values.", "Between 0.5 and 5 eV, a small sphere of it in water absorbs with its most prominent peak at 2.76 eV, where its cross-section for each volume is 17 μm² per μm³ and ε is 1.1 + 14i for the polarisation that absorbs most. By 5 eV that cross-section has risen further, to 63. The sphere's plasmon needs ε₁ near −3.5 and a small ε₂.", "From 3.35 eV to 6.38 eV, ε₁ is negative for one polarisation and positive for another, and that is the widest of several such stretches. But to count as hyperbolic it has to be larger in size than ε₂ in both, and no such range is 0.05 eV wide. Within that stretch it comes nearest at 4.88 eV, where ε is −2.1 + 6.8i across c and 6.4 + 8.3i along c.", "The remaining notes are on the crystal's structure and ground state.", "Another structure of this formula, one from OQMD in space group C2/m, lies 62 meV per atom below the crystal."]}, "run_times": {"this_property": ["r²SCAN single point with independent-particle optics (10 atoms, 300 k-points, 150-point k-mesh for the optics, 158 bands, k·p interpolation between the k-points): 1.9 min on 4 vCPUs (Intel Xeon)."]}}